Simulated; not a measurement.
{"material": "WS₂ on MoS₂, antiparallel, with added electrons or holes", "series": ["WS₂ on MoS₂, antiparallel: the density of added electrons changes"], "method": "Plane-wave PAW DFT in VASP, for free-standing layers, in r²SCAN+rVV10, rev-vdW-DF2, rev-vdW-DF2 with spin–orbit coupling and LDA at 380 eV and 27×27 k-points. Each method's structures were relaxed with no field or carriers, and their atoms are held, so only the electrons respond. Electrons are added, or for a negative density taken away, with Fermi–Dirac fillings at 300 K and a truncated Coulomb interaction. So their field is the same on both sides, as between two distant, equal gates. A point is null where that field would pull the electrons out into the vacuum. Energies are the electrons' free energies. There is no magnetism, and spin–orbit coupling only where it's named, though it can decide which valleys the carriers fill. VASP's BRMIX warning comes at the first mixing, since the runs start from neutral atoms. With added electrons, the band edge is also sought between the k-points, every 0.02 Å⁻¹ along the lines of symmetry. Each layer's type of structure is assumed, and it may never have been made in that form. The layers are strained to one lattice, with no moiré. The FFT grids are set by hand, so that compared runs share them, and VASP warns wherever one is under its accurate size.", "definitions": "A stacking's letters are its planes' sites from the bottom, with capitals for the anions and a space between layers. Two layers are parallel if the sites run the same way from the first plane of each to its second. In the eclipsed stacking the facing anions lie over each other, and the hollow ones are a third and two thirds of the cell's long diagonal from it. The bridge lies midway between the hollows. The potential's step is the electrostatic potential in the vacuum above less that below, and so is positive where the dipole points up. With carriers, each side's sloping potential is carried on to the plane midway between the outermost atoms. Each list runs over the stated points.", "known_errors": ["Against measurements, r²SCAN+rVV10's mean absolute error, as a share of their mean, is 38% for the steps of MoS₂'s and WSe₂'s bilayers with up to 5×10¹² carriers/cm² (Deb et al., arXiv:2206.12215; 9 values, mostly too high; 82% in changes between like cases, with 8 of 13 the right way; mark missed). The marks are our own, and were set beforehand. In rev-vdW-DF2 with spin–orbit coupling the error is 52%, with 13 of those changes the right way. Those devices had one gate, where this calculation has two, and their authors warn that the probe underestimates the step under a gate.", "With the atoms held, the lattice's own response is missing."], "added_electrons_1e13_per_cm2": [-3, -1, -0.3, 0, 0.3, 1, 3], "first hollow (AbA BaB)": {"potential's_step_mV": {"r²SCAN+rVV10": [88.8, 53.8, 38.2, 30.9, 61.6, 132.6, 281.8], "LDA": [65.5, 49.9, 43.7, 41.0, 50.5, 70.6, 116.1]}, "carriers'_share_on_each_layer_from_the_bottom": {"r²SCAN+rVV10": [[0.42, 0.58], [0.4, 0.6], [0.4, 0.6], null, [1.0, 0.0], [1.0, 0.0], [0.91, 0.09]], "LDA": [[0.46, 0.54], [0.45, 0.55], [0.45, 0.55], null, [0.71, 0.29], [0.7, 0.3], [0.67, 0.33]]}, "Fermi_level_over_the_carriers'_band_edge_meV": {"r²SCAN+rVV10": [-73.0, -11.0, 29.0, null, -26.0, 15.0, 56.0], "LDA": [-75.0, -12.0, 29.0, null, -68.0, -34.0, 1.0]}}, "second hollow (AbA CbC)": {"potential's_step_mV": {"r²SCAN+rVV10": [91.0, 54.3, 37.6, 29.7, 62.0, 137.3, 305.8], "LDA": [66.1, 48.2, 40.9, 37.6, 52.7, 82.1, 139.2]}, "carriers'_share_on_each_layer_from_the_bottom": {"r²SCAN+rVV10": [[0.42, 0.58], [0.4, 0.6], [0.39, 0.61], null, [1.0, 0.0], [1.0, 0.0], [0.93, 0.07]], "LDA": [[0.46, 0.54], [0.45, 0.55], [0.45, 0.55], null, [0.79, 0.21], [0.76, 0.24], [0.7, 0.3]]}, "Fermi_level_over_the_carriers'_band_edge_meV": {"r²SCAN+rVV10": [-65.0, -7.0, 33.0, null, -26.0, 15.0, 62.0], "LDA": [-59.0, -4.0, 35.0, null, -71.0, -44.0, -8.0]}}, "energies_meV_per_cell": {"the second hollow (AbA CbC) over the first hollow (AbA BaB)": {"r²SCAN+rVV10": [16.5, 16.4, 16.32, 16.28, 16.27, 16.24, 16.28], "LDA": [28.47, 27.95, 27.69, 27.58, 27.71, 28.02, 28.85]}, "the bridge over the first hollow (AbA BaB)": {"r²SCAN+rVV10": [20.68, 20.26, 20.05, 19.95, 19.94, 19.92, 19.9], "LDA": [29.15, 28.14, 27.69, 27.48, 27.57, 27.75, 28.14]}}, "r²SCAN+rVV10_structure_of_the_first_hollow": {"cell_A": [[2.7473, -1.5861, 0.0], [2.7473, 1.5861, 0.0], [0.0, 0.0, 24.0]], "fractional_positions": {"S": "0.0000 0.0000 0.3046; 0.0000 0.0000 0.4345; 0.3333 0.3333 0.5649; 0.3333 0.3333 0.6954", "Mo": "0.3333 0.3333 0.3696", "W": "0.0000 0.0000 0.6302"}}, "run_times": ["r²SCAN+rVV10 relaxation in VASP, 8 runs (3 to 6 atoms): 62 to 356 s each on 8 vCPUs (AMD EPYC).", "r²SCAN+rVV10 relaxation in VASP, 5 runs (3 to 6 atoms): 91 to 347 s each on 16 vCPUs (AMD EPYC).", "r²SCAN+rVV10 single point with carriers in VASP, 15 runs (6 atoms): 89 to 436 s each on 32 vCPUs (AMD EPYC, Intel Xeon).", "r²SCAN+rVV10 single point and bands with carriers in VASP, 6 runs (6 atoms): 130 to 286 s each on 32 vCPUs (AMD EPYC, Intel Xeon).", "rev-vdW-DF2 relaxation in VASP, 11 runs (3 to 6 atoms): 27 to 181 s each on 8 vCPUs (AMD EPYC, Intel Xeon).", "rev-vdW-DF2 single point with carriers in VASP, 8 runs (6 atoms): 83 to 109 s each on 16 vCPUs (AMD EPYC, Intel Xeon).", "rev-vdW-DF2 single point and bands with carriers in VASP, 6 runs (6 atoms): 94 to 161 s each on 16 vCPUs (AMD EPYC, Intel Xeon).", "rev-vdW-DF2 single point with carriers in VASP, 7 runs (6 atoms): 78 to 143 s each on 32 vCPUs (AMD EPYC, Intel Xeon).", "rev-vdW-DF2 single point with carriers and spin–orbit coupling in VASP, 15 runs (6 atoms): 236 to 1,360 s each on 32 vCPUs (AMD EPYC, Intel Xeon).", "rev-vdW-DF2 single point and bands with carriers and spin–orbit coupling in VASP, 6 runs (6 atoms): 343 to 629 s each on 32 vCPUs (AMD EPYC, Intel Xeon).", "LDA relaxation in VASP, 11 runs (3 to 6 atoms): 23 to 223 s each on 8 vCPUs (AMD EPYC, Intel Xeon).", "LDA single point with carriers in VASP, 8 runs (6 atoms): 65 to 122 s each on 16 vCPUs (AMD EPYC).", "LDA single point and bands with carriers in VASP, 6 runs (6 atoms): 74 to 135 s each on 16 vCPUs (AMD EPYC, Intel Xeon).", "LDA single point with carriers in VASP, 7 runs (6 atoms): 71 to 152 s each on 32 vCPUs (AMD EPYC, Intel Xeon)."]}